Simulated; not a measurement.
{"formula": "KCoRhF6", "space_group": "P312", "property": "relaxed structure and formation energy", "method": {"name": "r²SCAN+U (U = 2.3 eV on Co)", "program": "dft", "known_error": "On oxides and halides with a U in our tests, it missed measured formation enthalpies by 0.03 eV per atom and volumes by 1% on average. Its competing phases and elements may have used any of our builds. Put on one zero, their energies agreed within 0.13 meV per atom in nine of ten, but about one magnetic run in fifty ended in another state."}, "notes": ["A learned potential took the relaxation's first steps, and DFT finished it. No distortion of lower symmetry was looked for, except any that an order of spins or orbitals brings, so the crystal may be unstable against one.", "The hull is built from a list of measured and predicted phases of these elements, in the same method. Most of those were relaxed by a learned potential and then loosely by DFT, which in a few left the potential's cell as it was.", "The energies of the metals with a U, and of O₂, F₂ and Cl₂, each have a shift that is fitted to measured formation enthalpies.", "In our tests on fluorides of Cr and Co, the method favoured the metal's higher valence by about 0.2 eV per metal atom, which bears on the energy above the hull.", "The formation energy is relative to bcc K, Co's fitted energy, fcc Rh and F₂'s fitted energy.", "Our list of phases has no other structure of this formula, so none was compared.", "In our tests on five chlorides and bromides, the gap in r²SCAN with a U was up to 1.5 eV too narrow. We have tested no fluoride, whose gap may be several eV too narrow.", "r²SCAN+U can choose the wrong magnetic order, or give one to a crystal that really has none."], "caution": "Some of these results are doubtful; see the notes after them.", "structure": {"cell": {"a": 5.34, "c": 5.746}, "sites": [["K", "1a", 0, 0, 0], ["Co", "1d", "1/3", "2/3", 0.5], ["Rh", "1f", "2/3", "1/3", 0.5], ["F", "6l", 0.3637, 0.0094, 0.686]], "relaxed_in": "r²SCAN+U (U = 2.3 eV on Co)", "before_relaxation": {"source": "a calculated one from the Alexandria database", "space_group": "P312", "cell": {"a": 5.435, "c": 5.748}, "sites": [["K", "1a", 0, 0, 0], ["Co", "1d", "1/3", "2/3", 0.5], ["Rh", "1f", "2/3", "1/3", 0.5], ["F", "6l", 0.3654, 0.0078, 0.688]]}}, "values": {"formation_energy_eV_per_atom": -2.308, "energy_above_hull_meV_per_atom": 6, "band_gap_eV": 2.71, "gap_is_direct": true, "least_direct_gap_eV": 2.71, "density_g_per_cm3": 3.69, "volume_Å3_per_atom": 15.76, "magnetic_order": "ferromagnetic", "kind_of_order_is_decided_in_this_method": false, "net_moment_μB_per_formula_unit": 3.0, "dimensions_of_bonding": 3, "is_polar": false, "nearest_neighbours_Å": {"Rh–F": 1.99, "Co–F": 2.05, "K–F": 2.63}, "neighbours": {"K": "6 F at 2.63 Å [KF₆ octahedron, angles 78 to 103°]", "Co": "6 F at 2.05 Å [CoF₆ octahedron, angles 79 to 95°]", "Rh": "6 F at 1.99 Å [RhF₆ octahedron, angles 82 to 94°]", "F": "1 Rh at 1.99 Å, 1 Co at 2.05 Å (Rh–F–Co 99°) and 1 K at 2.63 Å"}, "shortest_distances_of_other_pairs_Å": {"Co–Rh": 3.08}, "lowest_mixture_of_other_formulas": [{"formula": "K5Rh3F14", "space_group": "P4/mnc", "share_of_atoms": 0.489, "formation_energy_eV_per_atom": -2.459, "structure_is_by_analogy": true}, {"formula": "CoF2", "space_group": "P4_2/mnm", "share_of_atoms": 0.333, "formation_energy_eV_per_atom": -2.363, "structure_is_from": "the Materials Project"}, {"formula": "RhF3", "space_group": "R-3c", "share_of_atoms": 0.178, "formation_energy_eV_per_atom": -1.827, "structure_is_from": "the Materials Project"}], "energy_above_that_mixture_meV_per_atom": 6}, "notes_on_the_results": {"notes": ["The lowest orders that were compared lie within 1 meV per magnetic atom of each other, so in this method the crystal would order only below about 10 K, if at all, unless other pairs of spins couple more strongly.", "Through its 6 F, Co shares edges with 3 Rh. Through its 6 F, Rh shares edges with 3 Co. That count leaves out K.", "The magnetic order is undecided, since the lowest states are too close to rank with confidence.", "Occupations of the d shells' natural orbitals, out of 1 for each spin, with U = 2.3 eV on Co: Co, majority 1.00 × 5 and minority 1.00 × 2, 0.09 × 2, 0.03.", "The electrons with a U may settle in several states, and this is the lowest that a search found in this cell.", "The band gap is direct, at a point near k = (0.66, −0.32, 0.31). Both edges of the gap belong to the minority spin. The valence bands are as high at a point near k = (0.64, −0.32, 0.46), to within 0.01 eV. Here k is in the reciprocal axes of the conventional cell."]}, "run_times": {"relaxation_and_ground_state": ["The learned potential PET-OMat, first guess at the structure, which DFT may not use (9 atoms): 7 s on 4 vCPUs (AMD EPYC).", "r²SCAN+U single point, 2 runs (9 atoms): 12 s (4×4×4 k-mesh, light settings) and 36 s (81 k-points, spin-polarised) on 4 vCPUs (Intel Xeon).", "r²SCAN+U search for the lowest filling of the orbitals, 2 runs (9 atoms, 3×3×3 k-mesh, spin-polarised, light settings): 18 s to 2.2 min each on 4 vCPUs (Intel Xeon).", "r²SCAN+U single point, 13 runs (spin-polarised): from 14 s (9 atoms, 4×4×4 k-mesh, light settings) to 47 s (9 atoms, 81 k-points) on 4 vCPUs (Intel Xeon), summing to 6.6 min.", "r²SCAN+U single point (18 atoms, 196 k-points, spin-polarised): 22 s on 16 vCPUs (Intel Xeon).", "r²SCAN+U relaxation (9 atoms, 81 k-points, spin-polarised, 5 steps): 32 s on 4 vCPUs (Intel Xeon).", "r²SCAN+U single point with band energies, 3 runs (9 atoms, 392 k-points, spin-polarised): from 19 s (bands at 32 k-points) to 23 s (bands at 70 k-points) on 16 vCPUs (Intel Xeon), summing to 63 s.", "Together these used 65 vCPU-minutes."]}}